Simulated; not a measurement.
{"formula": "Ba4YCuW2O12", "space_group": "P4/mmm", "property": "lattice thermal conductivity", "of": {"temperature_K": 300}, "method": {"name": "harmonic phonons by finite displacements in r²SCAN", "program": "Our DFT code for the forces and phonopy 4.13 for the interpolation, with our own scripts for the force constants and sums", "known_error": "In our tests of r²SCAN, 11 of 136 crystals with a measured structure had an imaginary mode, and in 7 crystals whose lowest mode was at 20i to 73i cm⁻¹, VASP's lay within 9 cm⁻¹ of it."}, "notes": ["The values leave out spin–orbit coupling.", "The remaining notes are on the crystal's structure and ground state.", "r²SCAN binds monovalent Cu in oxides too weakly against divalent Cu and the metal, by about 0.1 eV for each Cu atom in our test against measurement. So it makes Cu₂O unstable against CuO and Cu, though the real one is stable.", "r²SCAN puts Cu's and Ag's filled d levels too high, so such a compound's gap is typically 0.8 to 1.5 eV too narrow, and can close."], "caution": "Some of these results are doubtful; see the notes after them.", "values": {"conductivity_W_per_m_K": null}, "structure": {"cell": {"a": 5.876, "c": 8.365}, "sites": [["Ba", "4i", 0, 0.5, 0.2659], ["Y", "1a", 0, 0, 0], ["Cu", "1d", 0.5, 0.5, 0.5], ["W", "1b", 0, 0, 0.5], ["W", "1c", 0.5, 0.5, 0], ["O", "2g", 0, 0, 0.2661], ["O", "2h", 0.5, 0.5, 0.2272], ["O", "4j", 0.2666, 0.2666, 0], ["O", "4k", 0.2304, 0.2304, 0.5]], "relaxed_in": "r²SCAN", "starting_structure": "a calculated one from the Materials Project"}, "ground_state": {"method": "r²SCAN", "program": "our DFT code", "energy_above_hull_meV_per_atom": 39, "magnetic_order": "none"}, "notes_on_the_results": {"notes": ["No conductivity was calculated, since the Boltzmann equation needs every phonon to be real.", "With so small a gap the electrons are smeared by 0.15 eV, as a metal's are, which can put some of them across it.", "There are imaginary modes at 6 of the 6 wavevectors that were calculated. The lowest calculated mode is 81i cm⁻¹ at Γ. It has 79% of its kinetic energy on Cu and 17% on O, and moves the atoms mostly along c. Cu moves furthest. So the crystal would distort at 0 K, unless zero-point motion prevents it. Heat can make such a structure stable, which harmonic phonons can't show."]}, "run_times": {"this_property": ["Our DFT code, r²SCAN single point (20 atoms, 256 k-points): 41 s on 4 vCPUs (AMD EPYC).", "Our DFT code, r²SCAN single point, 56 runs: from 25 s (20 atoms, 256 k-points) to 2.7 min (40 atoms, 128 k-points) on 16 vCPUs, summing to 74 min.", "phonopy, phonon spectrum and thermal properties from given force constants (20 atoms): 2 s on 4 vCPUs (AMD EPYC).", "phonopy, phonon density of states from given force constants (20 atoms): 2 s on 4 vCPUs (AMD EPYC).", "Together these used 20 vCPU-hours."]}}